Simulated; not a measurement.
{"formula": "V2RuGa", "space_group": "Immm", "property": "electric field gradients and quadrupole couplings", "method": {"name": "r²SCAN", "program": "dft", "known_error": "In our tests on 74 crystals, none a known magnet or with a U, 83 quadrupole couplings lay typically 10% from the measured ones, but small ones can be far off, and in four salts with nearly degenerate d orbitals Fe's Mössbauer splittings were mostly 1.6 to 3 times too large."}, "notes": ["The gradients are for atoms at rest. Vzz is the tensor's principal value of largest size. A coupling is the size of eQVzz/h, for the isotope's tabulated quadrupole moment Q (Stone, IAEA, INDC(NDS)-0833, 2021).", "The gradients are those of the magnetic state, whose order, uneven filling of the orbitals or slight distortion can give a site a gradient or an asymmetry that the structure's symmetry forbids. Where it makes a site's atoms differ, the largest is given. An NQR line leaves out the hyperfine field of that order, which would split it."], "caution": "Some of these results are doubtful; see the notes after them.", "structure": {"cell": {"a": 3.064, "b": 4.115, "c": 8.557}, "sites": [["V", "4i", 0, 0, 0.239], ["Ru", "2b", 0, 0.5, 0.5], ["Ga", "2d", 0.5, 0, 0.5]], "relaxed_in": "r²SCAN", "starting_structure": "a calculated one from the Alexandria database"}, "values": {"sites": {"V": {"Vzz_1e21_V_per_m2": 1.4, "asymmetry": 0.84, "isotope": "51V", "quadrupole_coupling_size_MHz": 1.76, "highest_NQR_line_MHz": 0.349}, "Ru": {"Vzz_1e21_V_per_m2": 8.04, "asymmetry": 0.18, "isotope": "101Ru", "quadrupole_coupling_size_MHz": 89.4, "highest_NQR_line_MHz": 26.7}, "Ga": {"Vzz_1e21_V_per_m2": 4.38, "asymmetry": 0.75, "Vzz_axis": "along a", "isotope": "69Ga", "quadrupole_coupling_size_MHz": 18.1, "highest_NQR_line_MHz": 9.87}}}, "ground_state": {"method": "r²SCAN", "program": "dft", "energy_above_hull_meV_per_atom": 86, "magnetic_order": "antiferromagnetic"}, "notes_on_the_results": {"notes": ["By Löwdin's projections, Ga's p orbital along the axis of Vzz holds 0.76 electrons, and the two across it 0.94 each on average. These counts move charge from anions to cations, so they compare only between sites with like neighbours, and to about 0.03 electron. In our tests an imbalance of under 0.2 electron followed the gradient poorly.", "At V and Ru, a coarser mesh of k-points may change the gradient by up to a quarter, or by 0.04 × 10²¹ V/m² where it is small.", "Where the asymmetry is near 1, Vzz's sign and axis say little.", "The remaining notes are on the crystal's structure and ground state.", "DFT often gives a metal weak moments that the real one lacks, so this one's may not be real."]}, "run_times": {"this_property": ["r²SCAN single point with electric field gradients, 2 runs (8 atoms, spin-polarised): 27 s (1,650 k-points) and 48 s (3,640 k-points) on 16 vCPUs (AMD EPYC).", "r²SCAN single point (8 atoms, 2,048 k-points, spin-polarised): 38 s on 16 vCPUs (AMD EPYC).", "Together these used 30 vCPU-minutes."]}}